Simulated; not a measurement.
{"material": "amorphous Al₂Hf₂O₇ on InAs", "family": "amorphous insulators on silicon, germanium and other cubic channels", "design": {"channel": "InAs", "host": "Al", "guest": "Hf", "share": 0.5, "nitrogen": 0}, "what": "one periodic stack of amorphous Al₂Hf₂O₇ and InAs(001), with two interfaces", "formula": "Al30Hf30In48As40O117", "method": "A stack is periodic, with two abrupt interfaces on InAs(001), and has no native oxide, interlayer, hydrogen or fixed charge. Both of the channel's faces end in In. The insulator has just enough extra anions to take the electrons of the faces' cut bonds. The insulator was melted and quenched between the faces by the learned potential PET-MAD, with every mass set to 25 u, under restraints that keep the channel whole, its back bonds free of anions, the anions apart and the film unpolarised. Then r²SCAN relaxed it for up to about eight steps at one k-point, with the channel's inner planes held, and lined up the two sides by the potentials at their atoms. The insulator's edges are medians over 6 cells of the glass alone, which PET-MAD quenched and r²SCAN relaxed. They are from PBE0 with 1/ε∞ of exact exchange, in one snapshot of PET-MAD's zero-point and 300 K vibrations. The channel's edges are HSE06's at r²SCAN's lattice, with the valence edge raised as spin–orbit coupling raises r²SCAN's. The code is our DFT code, but for the channel's lattice and spin–orbit shift and the glass's ε∞, which are VASP's.", "check_against_measurements": {"summary": "This method failed its check, against internal photoemission from one group on 12 channels and photoemission from seven groups on silicon. Between channels, a change in the insulator's conduction edge over the channel's valence edge was 0.68 eV off (root mean square), where 0.5 was allowed and predicting no change gives 0.70. A change of insulator was 0.69 eV off for electrons, against 0.64, and 0.87 for holes, against 0.92. Without silica, both were about twice as far off as predicting no change. Against internal photoemission, the conduction edges of insulators other than silica lay 0.5 eV too low on silicon, on average, and 0.5 eV too high on germanium. Barriers for holes were 0.7 eV too high on average, and Al₂O₃'s and HfO₂'s on silicon 0.9 to 2.3 eV too high. Nine of the alloy channels weren't compared, SiGe among them. The channel's gap, which the barrier for electrons subtracts, is unchecked, as are the density, the permittivity and the bonds.", "properties": {}}, "caveats": ["The potential feels no long-range field, and it sets where the ions near the interface end up, and so the interface's dipole. Melting eight pairs again in r²SCAN moved their mean barriers by up to 0.7 eV, and the standard errors leave that out.", "A stack has a gap if r²SCAN gives it over 0.3 eV at its one k-point. The others are averaged in, and the mean is unsound if they are the majority.", "By our own rule, a cell is partly crystallised if its cations' strongest Bragg peak is over half a perfect crystal's. Glassy ones have 0.15 to 0.4 of it, and some lie between.", "The hybrid's gaps of these glasses can miss those of real films by about 2 eV either way. Silica's is 9.9 eV against a measured 8.9 (Afanas'ev and Stesmans, 2000)."], "against_photoemission": "This very pair wasn't compared. In the check's Al₂O₃ on InAs, the insulator's conduction edge over the channel's valence edge is 0.26 eV above one group's measured value, and the barrier for holes is 0.80 eV above what follows from that group's gap of the insulator. This design may miss by another amount.", "this_stack": {"electron_barrier_ev": 3.499, "hole_barrier_ev": 2.908, "r2scan_gap_at_one_k_point_ev": 1.243}, "mean_of_all_stacks": {"electron_barrier_ev": 3.629, "hole_barrier_ev": 2.777, "percent_with_a_gap": 100.0}, "partly_crystallised": false, "strongest_bragg_peak_of_the_cations": 0.209, "mean_atom_of_the_channel_faces": {"bonds_to_insulator_anions": 2.438, "bonds_to_insulator_cations": 0.25, "bonds_along_the_face": 0.0, "share_with_under_four_bonds": 0.0}, "largest_force_left_ev_angstrom": 0.135, "quench_ps": 13.8, "structure_from_learned_potential": {"lattice_angstrom": [[12.219, 0.0, 0.0], [0.0, 12.219, 0.0], [0.0, 0.0, 32.002]], "sites_fractional": [["In", 0.9994, 0.0209, 0.4773], ["In", 0.2495, 0.251, 0.4783], ["In", 0.0105, 0.5026, 0.4756], ["In", 0.2295, 0.7415, 0.4664], ["In", 0.538, 0.0164, 0.4859], ["In", 0.7537, 0.2853, 0.4757], ["In", 0.4859, 0.4886, 0.473], ["In", 0.7795, 0.7509, 0.4853], ["As", 0.1298, 0.3738, 0.4287], ["As", 0.3846, 0.1202, 0.4361], ["As", 0.1143, 0.8875, 0.4287], ["As", 0.3766, 0.629, 0.4273], ["As", 0.6232, 0.3861, 0.4245], ["As", 0.867, 0.1371, 0.4309], ["As", 0.6324, 0.8675, 0.4371], ["As", 0.8805, 0.6265, 0.4306], ["In", 0.0, 0.25, 0.3822], ["In", 0.2562, 0.0069, 0.3837], ["In", 0.0, 0.7529, 0.3809], ["In", 0.2509, 0.5003, 0.3809], ["In", 0.4982, 0.2456, 0.3832], ["In", 0.7485, 0.9992, 0.3845], ["In", 0.5065, 0.7568, 0.3828], ["In", 0.7538, 0.5064, 0.3802], ["As", 0.125, 0.125, 0.3341], ["As", 0.375, 0.375, 0.3341], ["As", 0.125, 0.625, 0.3341], ["As", 0.375, 0.875, 0.3341], ["As", 0.625, 0.125, 0.3341], ["As", 0.875, 0.375, 0.3341], ["As", 0.625, 0.625, 0.3341], ["As", 0.875, 0.875, 0.3341], ["In", 0.0, 0.0, 0.2864], ["In", 0.25, 0.25, 0.2864], ["In", 0.0, 0.5, 0.2864], ["In", 0.25, 0.75, 0.2864], ["In", 0.5, 0.0, 0.2864], ["In", 0.75, 0.25, 0.2864], ["In", 0.5, 0.5, 0.2864], ["In", 0.75, 0.75, 0.2864], ["As", 0.125, 0.375, 0.2386], ["As", 0.375, 0.125, 0.2386], ["As", 0.125, 0.875, 0.2386], ["As", 0.375, 0.625, 0.2386], ["As", 0.625, 0.375, 0.2386], ["As", 0.875, 0.125, 0.2386], ["As", 0.625, 0.875, 0.2386], ["As", 0.875, 0.625, 0.2386], ["In", 0.0, 0.25, 0.1909], ["In", 0.25, 0.0, 0.1909], ["In", 0.0, 0.75, 0.1909], ["In", 0.25, 0.5, 0.1909], ["In", 0.5, 0.25, 0.1909], ["In", 0.75, 0.0, 0.1909], ["In", 0.5, 0.75, 0.1909], ["In", 0.75, 0.5, 0.1909], ["As", 0.125, 0.125, 0.1432], ["As", 0.375, 0.375, 0.1432], ["As", 0.125, 0.625, 0.1432], ["As", 0.375, 0.875, 0.1432], ["As", 0.625, 0.125, 0.1432], ["As", 0.875, 0.375, 0.1432], ["As", 0.625, 0.625, 0.1432], ["As", 0.875, 0.875, 0.1432], ["In", 0.0006, 0.9982, 0.0962], ["In", 0.2561, 0.248, 0.0934], ["In", 0.0087, 0.4907, 0.0952], ["In", 0.2522, 0.7453, 0.0942], ["In", 0.5053, 0.9963, 0.0977], ["In", 0.7688, 0.2342, 0.0948], ["In", 0.4973, 0.5013, 0.096], ["In", 0.7489, 0.7488, 0.0962], ["As", 0.1285, 0.3713, 0.04], ["As", 0.3968, 0.1275, 0.0514], ["As", 0.1158, 0.8642, 0.0479], ["As", 0.3777, 0.6209, 0.043], ["As", 0.6348, 0.3733, 0.0562], ["As", 0.8934, 0.1156, 0.0432], ["As", 0.6324, 0.8781, 0.0461], ["As", 0.8715, 0.6133, 0.0505], ["In", 0.0546, 0.2144, 0.9862], ["In", 0.2602, 0.9955, 0.0144], ["In", 0.9598, 0.758, 0.0033], ["In", 0.2352, 0.5157, 0.9937], ["In", 0.5384, 0.2571, 0.001], ["In", 0.7605, 0.9835, 0.9921], ["In", 0.4883, 0.7721, 0.0015], ["In", 0.7713, 0.4648, 0.0052], ["Al", 0.6908, 0.8684, 0.6571], ["O", 0.3573, 0.3878, 0.8349], ["O", 0.4378, 0.6223, 0.6615], ["O", 0.7973, 0.6281, 0.5407], ["Al", 0.1436, 0.9583, 0.8939], ["O", 0.8399, 0.1998, 0.7384], ["O", 0.9087, 0.9104, 0.6061], ["O", 0.8312, 0.4194, 0.5935], ["O", 0.9838, 0.2512, 0.9252], ["O", 0.9315, 0.5408, 0.8613], ["O", 0.4853, 0.0067, 0.7753], ["O", 0.3856, 0.0398, 0.7099], ["Hf", 0.465, 0.9282, 0.6686], ["O", 0.581, 0.1486, 0.8852], ["O", 0.5458, 0.3191, 0.761], ["O", 0.0202, 0.7878, 0.6606], ["O", 0.6182, 0.1731, 0.4941], ["Hf", 0.3283, 0.8589, 0.5786], ["Al", 0.0305, 0.8421, 0.6075], ["O", 0.1367, 0.6832, 0.7977], ["O", 0.847, 0.8847, 0.5123], ["Al", 0.0272, 0.1, 0.667], ["Al", 0.5297, 0.5103, 0.6489], ["Al", 0.9406, 0.8614, 0.6971], ["O", 0.5653, 0.7363, 0.8365], ["O", 0.822, 0.993, 0.7744], ["O", 0.4301, 0.4636, 0.6099], ["Hf", 0.844, 0.2568, 0.6218], ["Al", 0.9841, 0.1624, 0.88], ["O", 0.1312, 0.5919, 0.6243], ["Al", 0.467, 0.4795, 0.8446], ["O", 0.5546, 0.5414, 0.8084], ["Hf", 0.3281, 0.9311, 0.755], ["Al", 0.8789, 0.6566, 0.7552], ["Hf", 0.1642, 0.6448, 0.5564], ["O", 0.9279, 0.3692, 0.7777], ["Al", 0.4582, 0.6862, 0.8023], ["O", 0.3396, 0.2215, 0.8929], ["O", 0.8905, 0.6108, 0.6244], ["Hf", 0.6242, 0.8399, 0.8889], ["O", 0.3114, 0.2898, 0.626], ["O", 0.2795, 0.4477, 0.9351], ["Hf", 0.4662, 0.1648, 0.7454], ["O", 0.4662, 0.207, 0.6677], ["Al", 0.9385, 0.9481, 0.9257], ["Hf", 0.4177, 0.3635, 0.9199], ["Hf", 0.3866, 0.1525, 0.6095], ["Hf", 0.7924, 0.0452, 0.7179], ["O", 0.1448, 0.6379, 0.7116], ["O", 0.4766, 0.8534, 0.6112], ["O", 0.2045, 0.4512, 0.7651], ["O", 0.486, 0.4173, 0.6907], ["O", 0.135, 0.6172, 0.4955], ["Al", 0.5815, 0.0761, 0.9327], ["O", 0.3056, 0.7596, 0.8923], ["O", 0.0075, 0.5246, 0.5512], ["O", 0.1896, 0.6356, 0.948], ["O", 0.8369, 0.1543, 0.8747], ["Hf", 0.9598, 0.3206, 0.7197], ["O", 0.4333, 0.5286, 0.8954], ["Al", 0.6516, 0.4389, 0.9105], ["O", 0.2591, 0.513, 0.5686], ["Hf", 0.8183, 0.2215, 0.9423], ["O", 0.8277, 0.3717, 0.6765], ["O", 0.2732, 0.4565, 0.679], ["Al", 0.6685, 0.6362, 0.8332], ["Hf", 0.3827, 0.8865, 0.9225], ["O", 0.2074, 0.2906, 0.5433], ["O", 0.6213, 0.9904, 0.6779], ["O", 0.8473, 0.3229, 0.9877], ["O", 0.9592, 0.0061, 0.6999], ["O", 0.2286, 0.0771, 0.7689], ["O", 0.7233, 0.4376, 0.7574], ["O", 0.9828, 0.2768, 0.578], ["O", 0.633, 0.153, 0.7256], ["O", 0.3514, 0.616, 0.8311], ["O", 0.6385, 0.5495, 0.6905], ["O", 0.3744, 0.8111, 0.7969], ["O", 0.043, 0.4569, 0.6965], ["Hf", 0.8205, 0.0222, 0.8356], ["Hf", 0.837, 0.6108, 0.9047], ["O", 0.885, 0.9218, 0.875], ["O", 0.7277, 0.3172, 0.9064], ["Al", 0.0872, 0.7166, 0.9238], ["O", 0.7425, 0.5256, 0.9444], ["O", 0.1876, 0.8567, 0.7504], ["O", 0.9679, 0.0525, 0.5396], ["O", 0.0416, 0.0502, 0.9057], ["O", 0.6822, 0.3413, 0.5356], ["Hf", 0.8367, 0.471, 0.8099], ["O", 0.647, 0.5243, 0.6143], ["O", 0.7674, 0.634, 0.7919], ["Hf", 0.2721, 0.58, 0.8925], ["O", 0.3386, 0.9894, 0.6311], ["O", 0.4824, 0.9342, 0.8736], ["Hf", 0.3425, 0.3707, 0.562], ["Al", 0.1754, 0.4929, 0.7168], ["O", 0.4477, 0.9394, 0.5414], ["Al", 0.5662, 0.94, 0.5786], ["O", 0.2682, 0.0056, 0.9136], ["Hf", 0.7786, 0.5163, 0.6578], ["O", 0.5721, 0.5512, 0.5223], ["O", 0.3256, 0.2516, 0.7222], ["O", 0.2022, 0.2611, 0.8196], ["O", 0.1719, 0.0836, 0.6774], ["Al", 0.2178, 0.155, 0.7214], ["O", 0.9746, 0.2304, 0.665], ["O", 0.5847, 0.7906, 0.6787], ["O", 0.9606, 0.6647, 0.9422], ["O", 0.668, 0.2719, 0.619], ["O", 0.65, 0.0113, 0.5414], ["Hf", 0.0929, 0.1607, 0.5577], ["O", 0.6583, 0.1554, 0.9696], ["O", 0.555, 0.3994, 0.9518], ["O", 0.6653, 0.1558, 0.8139], ["Al", 0.1195, 0.1629, 0.7928], ["Hf", 0.0206, 0.6165, 0.6674], ["O", 0.1179, 0.6808, 0.8723], ["O", 0.1752, 0.9141, 0.844], ["O", 0.7992, 0.8762, 0.6924], ["O", 0.7513, 0.3328, 0.8258], ["Hf", 0.6306, 0.1904, 0.5564], ["O", 0.1673, 0.8911, 0.6037], ["O", 0.966, 0.5766, 0.7864], ["O", 0.7894, 0.1476, 0.5752], ["O", 0.0219, 0.7329, 0.5709], ["O", 0.5194, 0.7844, 0.9355], ["Al", 0.325, 0.1349, 0.9391], ["O", 0.5512, 0.3713, 0.8703], ["Al", 0.1926, 0.0231, 0.6252], ["O", 0.1265, 0.1329, 0.4965], ["O", 0.4316, 0.1744, 0.8103], ["Al", 0.0577, 0.5904, 0.8315], ["O", 0.7435, 0.7255, 0.8798], ["O", 0.2498, 0.7799, 0.5301], ["O", 0.8738, 0.8654, 0.9678], ["O", 0.2977, 0.7095, 0.6005], ["O", 0.4603, 0.2372, 0.5645], ["O", 0.787, 0.1282, 0.6604], ["O", 0.5455, 0.075, 0.6081], ["Hf", 0.5403, 0.0474, 0.8321], ["Hf", 0.7113, 0.2706, 0.7683], ["Al", 0.9362, 0.3976, 0.555], ["O", 0.9669, 0.7715, 0.7412], ["Hf", 0.6912, 0.4973, 0.5548], ["O", 0.3483, 0.866, 0.984], ["O", 0.1618, 0.4931, 0.8513], ["O", 0.6746, 0.9503, 0.843], ["Hf", 0.6217, 0.1562, 0.6582], ["Al", 0.9185, 0.6304, 0.5706], ["O", 0.3918, 0.8256, 0.7081], ["Hf", 0.304, 0.5632, 0.6295], ["Al", 0.2214, 0.4079, 0.8138], ["O", 0.446, 0.0476, 0.947], ["Hf", 0.2395, 0.7744, 0.8322], ["O", 0.6621, 0.9557, 0.9328], ["O", 0.7139, 0.5243, 0.866], ["Hf", 0.8229, 0.9799, 0.5622], ["O", 0.4881, 0.6421, 0.7485], ["O", 0.3767, 0.3831, 0.5017], ["O", 0.0568, 0.0747, 0.6145], ["O", 0.8683, 0.065, 0.9508], ["Hf", 0.5691, 0.4818, 0.7431], ["O", 0.2429, 0.1026, 0.5816], ["O", 0.074, 0.8593, 0.9271], ["O", 0.8653, 0.6042, 0.7035], ["O", 0.0911, 0.2182, 0.7408], ["Al", 0.3364, 0.2429, 0.8395], ["Al", 0.3679, 0.3349, 0.6767], ["O", 0.693, 0.8912, 0.6031], ["Al", 0.1114, 0.739, 0.7489], ["O", 0.015, 0.1346, 0.8273], ["Al", 0.4827, 0.7102, 0.7006], ["Al", 0.6656, 0.2555, 0.8608], ["O", 0.2057, 0.1298, 0.9752], ["O", 0.3947, 0.2545, 0.9661], ["O", 0.8886, 0.3893, 0.5032]]}, "structure_after_r2scan": {"lattice_angstrom": [[12.219, 0.0, 0.0], [0.0, 12.219, 0.0], [0.0, 0.0, 32.002]], "sites_fractional": [["In", 0.0006, 0.0228, 0.4753], ["In", 0.2473, 0.2522, 0.478], ["In", 0.008, 0.5024, 0.4757], ["In", 0.2272, 0.7407, 0.4668], ["In", 0.5335, 0.0131, 0.4859], ["In", 0.7504, 0.2832, 0.4756], ["In", 0.484, 0.4876, 0.4735], ["In", 0.7717, 0.7444, 0.4861], ["As", 0.1277, 0.3747, 0.4283], ["As", 0.3827, 0.12, 0.4362], ["As", 0.1143, 0.8863, 0.4279], ["As", 0.3753, 0.629, 0.4277], ["As", 0.6209, 0.3856, 0.4244], ["As", 0.8638, 0.1358, 0.4301], ["As", 0.6295, 0.8644, 0.4368], ["As", 0.8777, 0.6261, 0.4308], ["In", 0.9989, 0.2491, 0.3825], ["In", 0.2562, 0.0065, 0.3839], ["In", 0.9985, 0.7513, 0.3813], ["In", 0.2506, 0.5002, 0.3814], ["In", 0.4971, 0.2447, 0.3837], ["In", 0.7465, 0.9964, 0.3848], ["In", 0.505, 0.7551, 0.3828], ["In", 0.7528, 0.5054, 0.3808], ["As", 0.125, 0.125, 0.3341], ["As", 0.375, 0.375, 0.3341], ["As", 0.125, 0.625, 0.3341], ["As", 0.375, 0.875, 0.3341], ["As", 0.625, 0.125, 0.3341], ["As", 0.875, 0.375, 0.3341], ["As", 0.625, 0.625, 0.3341], ["As", 0.875, 0.875, 0.3341], ["In", 0.0, 0.0, 0.2864], ["In", 0.25, 0.25, 0.2864], ["In", 0.0, 0.5, 0.2864], ["In", 0.25, 0.75, 0.2864], ["In", 0.5, 0.0, 0.2864], ["In", 0.75, 0.25, 0.2864], ["In", 0.5, 0.5, 0.2864], ["In", 0.75, 0.75, 0.2864], ["As", 0.125, 0.375, 0.2386], ["As", 0.375, 0.125, 0.2386], ["As", 0.125, 0.875, 0.2386], ["As", 0.375, 0.625, 0.2386], ["As", 0.625, 0.375, 0.2386], ["As", 0.875, 0.125, 0.2386], ["As", 0.625, 0.875, 0.2386], ["As", 0.875, 0.625, 0.2386], ["In", 0.0, 0.25, 0.1909], ["In", 0.25, 0.0, 0.1909], ["In", 0.0, 0.75, 0.1909], ["In", 0.25, 0.5, 0.1909], ["In", 0.5, 0.25, 0.1909], ["In", 0.75, 0.0, 0.1909], ["In", 0.5, 0.75, 0.1909], ["In", 0.75, 0.5, 0.1909], ["As", 0.125, 0.125, 0.1432], ["As", 0.375, 0.375, 0.1432], ["As", 0.125, 0.625, 0.1432], ["As", 0.375, 0.875, 0.1432], ["As", 0.625, 0.125, 0.1432], ["As", 0.875, 0.375, 0.1432], ["As", 0.625, 0.625, 0.1432], ["As", 0.875, 0.875, 0.1432], ["In", 0.0004, 0.998, 0.0952], ["In", 0.2541, 0.2494, 0.0935], ["In", 0.0049, 0.4928, 0.0944], ["In", 0.2511, 0.7466, 0.0935], ["In", 0.5046, 0.9965, 0.0971], ["In", 0.7679, 0.2357, 0.0946], ["In", 0.4947, 0.5037, 0.0959], ["In", 0.7471, 0.7508, 0.0957], ["As", 0.1234, 0.3694, 0.0401], ["As", 0.3924, 0.1273, 0.051], ["As", 0.1133, 0.8633, 0.0461], ["As", 0.3752, 0.6217, 0.0414], ["As", 0.6286, 0.371, 0.0568], ["As", 0.8908, 0.1173, 0.0421], ["As", 0.6299, 0.8784, 0.0446], ["As", 0.8659, 0.6144, 0.0491], ["In", 0.054, 0.2148, 0.984], ["In", 0.2553, 0.9977, 0.0128], ["In", 0.954, 0.7601, 0.002], ["In", 0.2258, 0.5174, 0.9947], ["In", 0.5321, 0.2552, 0.0011], ["In", 0.7565, 0.9861, 0.9905], ["In", 0.4825, 0.7751, 0.9996], ["In", 0.7565, 0.4685, 0.0047], ["Al", 0.6834, 0.8655, 0.6564], ["O", 0.354, 0.3938, 0.8312], ["O", 0.4306, 0.6212, 0.6616], ["O", 0.792, 0.6226, 0.5407], ["Al", 0.1399, 0.9617, 0.8925], ["O", 0.8396, 0.1911, 0.7358], ["O", 0.9038, 0.9099, 0.6051], ["O", 0.8249, 0.4133, 0.5903], ["O", 0.9749, 0.2529, 0.9236], ["O", 0.9273, 0.5395, 0.8607], ["O", 0.4866, 0.0075, 0.7724], ["O", 0.3727, 0.0398, 0.7097], ["Hf", 0.4577, 0.9279, 0.6693], ["O", 0.5917, 0.1453, 0.8815], ["O", 0.546, 0.3147, 0.7599], ["O", 0.0123, 0.784, 0.6601], ["O", 0.615, 0.1701, 0.4925], ["Hf", 0.3234, 0.8581, 0.5789], ["Al", 0.024, 0.8394, 0.6074], ["O", 0.1295, 0.6841, 0.7976], ["O", 0.838, 0.8773, 0.5131], ["Al", 0.0213, 0.0974, 0.6654], ["Al", 0.5227, 0.5087, 0.6497], ["Al", 0.9346, 0.859, 0.6971], ["O", 0.5594, 0.7393, 0.8359], ["O", 0.8252, 0.9775, 0.7704], ["O", 0.4246, 0.4628, 0.6097], ["Hf", 0.8387, 0.2545, 0.6199], ["Al", 0.9759, 0.1631, 0.8789], ["O", 0.1251, 0.5906, 0.6238], ["Al", 0.4516, 0.4947, 0.8469], ["O", 0.5453, 0.5472, 0.8097], ["Hf", 0.3204, 0.929, 0.755], ["Al", 0.8741, 0.6565, 0.7556], ["Hf", 0.1596, 0.6452, 0.5568], ["O", 0.8967, 0.3649, 0.7719], ["Al", 0.452, 0.6869, 0.8023], ["O", 0.3429, 0.23, 0.8922], ["O", 0.8836, 0.6022, 0.6246], ["Hf", 0.6202, 0.8406, 0.8876], ["O", 0.3066, 0.2871, 0.6254], ["O", 0.2652, 0.447, 0.9364], ["Hf", 0.4658, 0.1649, 0.7438], ["O", 0.4612, 0.2023, 0.6671], ["Al", 0.9338, 0.9504, 0.9241], ["Hf", 0.4137, 0.3722, 0.9222], ["Hf", 0.3822, 0.1504, 0.6085], ["Hf", 0.7853, 0.0416, 0.716], ["O", 0.1377, 0.6342, 0.7115], ["O", 0.4711, 0.8535, 0.6115], ["O", 0.1874, 0.4474, 0.7651], ["O", 0.4785, 0.4139, 0.6903], ["O", 0.1318, 0.6174, 0.4953], ["Al", 0.581, 0.0784, 0.9303], ["O", 0.2952, 0.7644, 0.8932], ["O", 0.0013, 0.5207, 0.5497], ["O", 0.1779, 0.6386, 0.9492], ["O", 0.8294, 0.1495, 0.871], ["Hf", 0.9577, 0.3144, 0.7179], ["O", 0.4158, 0.5395, 0.8991], ["Al", 0.6452, 0.4317, 0.9084], ["O", 0.2531, 0.5118, 0.5683], ["Hf", 0.8132, 0.2266, 0.9458], ["O", 0.8185, 0.3682, 0.6762], ["O", 0.266, 0.4535, 0.6787], ["Al", 0.662, 0.6382, 0.8332], ["Hf", 0.3791, 0.8916, 0.9205], ["O", 0.2028, 0.2889, 0.5428], ["O", 0.6147, 0.9892, 0.6769], ["O", 0.8426, 0.3297, 0.9894], ["O", 0.9536, 0.003, 0.6975], ["O", 0.2235, 0.0745, 0.7691], ["O", 0.7101, 0.4448, 0.7593], ["O", 0.9784, 0.2727, 0.5765], ["O", 0.6332, 0.1541, 0.7235], ["O", 0.3463, 0.6162, 0.8319], ["O", 0.628, 0.5485, 0.6922], ["O", 0.3661, 0.8108, 0.7973], ["O", 0.0363, 0.4531, 0.6947], ["Hf", 0.8195, 0.0126, 0.8303], ["Hf", 0.8312, 0.6075, 0.9039], ["O", 0.8841, 0.9209, 0.8728], ["O", 0.7267, 0.3126, 0.9052], ["Al", 0.0789, 0.7208, 0.9234], ["O", 0.7365, 0.521, 0.9422], ["O", 0.1817, 0.8555, 0.7464], ["O", 0.9642, 0.0492, 0.5374], ["O", 0.0368, 0.0529, 0.9042], ["O", 0.6737, 0.341, 0.534], ["Hf", 0.8254, 0.4747, 0.8099], ["O", 0.6414, 0.5216, 0.6159], ["O", 0.7634, 0.638, 0.7925], ["Hf", 0.2567, 0.5794, 0.895], ["O", 0.333, 0.9881, 0.631], ["O", 0.4807, 0.9377, 0.8712], ["Hf", 0.3369, 0.3703, 0.5618], ["Al", 0.167, 0.4895, 0.7162], ["O", 0.4426, 0.9379, 0.541], ["Al", 0.5607, 0.9384, 0.5784], ["O", 0.2656, 0.0114, 0.9102], ["Hf", 0.7697, 0.515, 0.6609], ["O", 0.5683, 0.552, 0.5227], ["O", 0.3219, 0.2499, 0.7219], ["O", 0.2042, 0.2595, 0.8194], ["O", 0.1656, 0.0829, 0.6762], ["Al", 0.2178, 0.1485, 0.7206], ["O", 0.9694, 0.2284, 0.6629], ["O", 0.5777, 0.7896, 0.679], ["O", 0.9512, 0.6696, 0.9406], ["O", 0.6622, 0.2706, 0.617], ["O", 0.6442, 0.0088, 0.5404], ["Hf", 0.0888, 0.1581, 0.5568], ["O", 0.654, 0.157, 0.9687], ["O", 0.5545, 0.397, 0.9536], ["O", 0.6807, 0.1432, 0.8096], ["Al", 0.119, 0.1634, 0.7926], ["Hf", 0.014, 0.6132, 0.6667], ["O", 0.1099, 0.6796, 0.8723], ["O", 0.1683, 0.9142, 0.8425], ["O", 0.7936, 0.8721, 0.6904], ["O", 0.7479, 0.3296, 0.8254], ["Hf", 0.6245, 0.1888, 0.555], ["O", 0.1609, 0.8889, 0.6035], ["O", 0.9593, 0.5704, 0.7858], ["O", 0.7845, 0.1473, 0.5726], ["O", 0.0144, 0.7288, 0.5712], ["O", 0.5135, 0.7877, 0.9337], ["Al", 0.3239, 0.1403, 0.9374], ["O", 0.533, 0.3907, 0.8742], ["Al", 0.1875, 0.0216, 0.6244], ["O", 0.1246, 0.1332, 0.4949], ["O", 0.4334, 0.1742, 0.8094], ["Al", 0.0517, 0.5882, 0.8308], ["O", 0.7361, 0.7224, 0.8797], ["O", 0.2448, 0.7802, 0.5299], ["O", 0.8711, 0.8701, 0.9668], ["O", 0.2914, 0.708, 0.6], ["O", 0.454, 0.2358, 0.5633], ["O", 0.7821, 0.1238, 0.6578], ["O", 0.5418, 0.075, 0.6064], ["Hf", 0.5432, 0.0468, 0.8294], ["Hf", 0.7173, 0.274, 0.7666], ["Al", 0.9314, 0.3926, 0.553], ["O", 0.962, 0.7697, 0.7412], ["Hf", 0.6847, 0.4946, 0.5563], ["O", 0.3458, 0.8723, 0.982], ["O", 0.1545, 0.491, 0.8509], ["O", 0.6741, 0.9437, 0.8401], ["Hf", 0.6176, 0.1554, 0.6568], ["Al", 0.9131, 0.6244, 0.571], ["O", 0.386, 0.8245, 0.7083], ["Hf", 0.2978, 0.5619, 0.6293], ["Al", 0.2159, 0.4068, 0.8135], ["O", 0.4447, 0.0531, 0.9439], ["Hf", 0.2323, 0.773, 0.8334], ["O", 0.6592, 0.9568, 0.9312], ["O", 0.7119, 0.5216, 0.8633], ["Hf", 0.8176, 0.9772, 0.5612], ["O", 0.4766, 0.6417, 0.7487], ["O", 0.3718, 0.3832, 0.5012], ["O", 0.0522, 0.0736, 0.613], ["O", 0.8625, 0.0683, 0.9482], ["Hf", 0.5569, 0.4795, 0.7446], ["O", 0.2392, 0.0987, 0.5801], ["O", 0.0696, 0.8632, 0.9257], ["O", 0.8583, 0.6029, 0.7042], ["O", 0.0894, 0.2166, 0.7402], ["Al", 0.3419, 0.249, 0.8385], ["Al", 0.3612, 0.3325, 0.6762], ["O", 0.687, 0.8896, 0.6024], ["Al", 0.1065, 0.7377, 0.7481], ["O", 0.0102, 0.1402, 0.8262], ["Al", 0.4762, 0.7087, 0.7008], ["Al", 0.7044, 0.2261, 0.8598], ["O", 0.2028, 0.1301, 0.9727], ["O", 0.3879, 0.2573, 0.9668], ["O", 0.889, 0.3819, 0.5007]]}, "definitions": "The barrier for holes is the channel's valence edge less the insulator's, and that for electrons is the insulator's conduction edge less the channel's. By our own rule, the glass's valence edge passes over one filled level for every 20 anions, which in oxides usually puts it 0.2 to 0.7 eV under the highest, and with nitrogen can put it further. Its conduction edge passes over up to as many empty levels that are spread over fewer than ten atoms.", "run_times": ["r²SCAN and HSE06 on the channel's crystal in our DFT code (8 atoms): 52 s on 16 vCPUs (AMD EPYC).", "melt, quench and vibrations of the glass with PET-MAD, 6 runs (110 atoms): 1,183 to 3,055 s each on 4 vCPUs (AMD EPYC, Intel Xeon).", "r²SCAN relaxation of the glass in our DFT code, 6 runs (110 atoms): 103 to 421 s each on 16 vCPUs (AMD EPYC, Intel Xeon).", "levels of the glass in our DFT code, once with HSE06 and twice with dielectric-dependent PBE0, 6 runs (110 atoms): 289 to 497 s each on 16 vCPUs (AMD EPYC).", "melt and quench of the insulator on the channel with PET-MAD, 10 runs (265 atoms): 637 to 1,677 s each on 16 vCPUs (AMD EPYC, Intel Xeon).", "r²SCAN relaxation of the stack in our DFT code, 10 runs (265 atoms): 443 to 1,024 s each on 16 vCPUs (AMD EPYC, Intel Xeon)."]}